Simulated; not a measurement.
{"formula": "Ag7PbP3S12", "space_group": "P2_1/c", "property": "relaxed structure and ground state", "method": {"name": "r²SCAN0", "program": "dft", "in_general": "The crystal is relaxed with density functional theory in a plane-wave PAW code, using r²SCAN0, a hybrid of r²SCAN with a quarter of exact exchange, with spin. DFT starts from a learned potential's guess (PET-MAD or PET-OMat) where that lies near the starting structure, and from the starting structure too where the guess goes far. A few collinear magnetic orders are tried wherever a moment survives, and the relaxation keeps the starting symmetry unless such an order lowers it. All this is at 0 K, for perfectly ordered crystals, without zero-point energy, spin–orbit coupling, a Hubbard U or long-range dispersion forces. Here r²SCAN relaxes each crystal first and searches its magnetic orders. r²SCAN0 then relaxes it again on a coarser k-mesh, and its energy is corrected to the usual mesh by the change that r²SCAN shows between the two. In HSE06, where we tested it, that leaves an error of about 2 meV per atom in an insulator, and up to 20 in a metal. Where both functionals give a crystal no moments and a gap of over 0.15 eV, and r²SCAN shows that the coarser mesh displaces its structure, that is corrected in the same way.", "caveats": ["Here k is in the reciprocal axes of the conventional cell. r²SCAN0 is meant for wide gaps. In our tests, those that it put under 5 eV were 0.8 eV too wide on average.", "Spin–orbit coupling, which is left out, may narrow this gap. In our tests on 186 insulators with lead, pooled over methods from PBE and r²SCAN to hybrids and G₀W₀, it took 0.3 eV off the gap in the median, and up to 1.4."]}, "values": {"volume_Å3_per_atom": 22.22, "density_g_per_cm3": 4.68, "formation_energy_eV_per_atom": -0.381, "band_gap_eV": 3.76, "least_direct_gap_eV": 3.81, "magnetic_order": "none"}, "structure": {"cell": {"a": 10.866, "b": 10.039, "c": 21.399, "beta": 118.85}, "sites": [["Ag", "4e", 0.0218, 0.1086, 0.424], ["Ag", "4e", 0.0329, 0.606, 0.5727], ["Ag", "4e", 0.3164, 0.1143, 0.2387], ["Ag", "4e", 0.3353, 0.6463, 0.0881], ["Ag", "4e", 0.3599, 0.6373, 0.9184], ["Ag", "4e", 0.3854, 0.5031, 0.5296], ["Ag", "4e", 0.391, 0.1019, 0.7586], ["Pb", "4e", 0.0708, 0.5505, 0.2866], ["P", "4e", 0.0317, 0.7447, 0.4195], ["P", "4e", 0.3154, 0.7449, 0.7328], ["P", "4e", 0.3305, 0.2502, 0.4037], ["S", "4e", 0.0823, 0.2428, 0.689], ["S", "4e", 0.1014, 0.2432, 0.04], ["S", "4e", 0.1178, 0.2423, 0.3507], ["S", "4e", 0.1449, 0.5699, 0.4357], ["S", "4e", 0.1729, 0.6018, 0.958], ["S", "4e", 0.2031, 0.7108, 0.785], ["S", "4e", 0.2406, 0.5841, 0.1727], ["S", "4e", 0.2848, 0.5928, 0.6625], ["S", "4e", 0.3807, 0.0708, 0.8729], ["S", "4e", 0.4038, 0.2512, 0.0106], ["S", "4e", 0.4126, 0.0945, 0.3734], ["S", "4e", 0.479, 0.2429, 0.1947]], "relaxed_in": "r²SCAN0", "starting_structure": "a measured one from the Crystallography Open Database", "before_relaxation": {"space_group": "P2_1/c", "cell": {"a": 10.74, "b": 9.899, "c": 21.078, "beta": 118.68}, "sites": [["Ag", "4e", 0.0198, 0.1054, 0.4298], ["Ag", "4e", 0.0321, 0.6089, 0.5712], ["Ag", "4e", 0.3215, 0.1099, 0.2414], ["Ag", "4e", 0.3365, 0.6953, 0.0858], ["Ag", "4e", 0.3581, 0.6426, 0.9187], ["Ag", "4e", 0.3824, 0.5097, 0.5307], ["Ag", "4e", 0.3886, 0.1053, 0.7566], ["Pb", "4e", 0.0662, 0.5434, 0.2809], ["P", "4e", 0.0272, 0.7434, 0.417], ["P", "4e", 0.3133, 0.7493, 0.732], ["P", "4e", 0.3305, 0.2486, 0.4052], ["S", "4e", 0.0863, 0.2434, 0.6935], ["S", "4e", 0.1126, 0.2418, 0.0444], ["S", "4e", 0.115, 0.2376, 0.3516], ["S", "4e", 0.1424, 0.567, 0.4332], ["S", "4e", 0.173, 0.6031, 0.9599], ["S", "4e", 0.1973, 0.7095, 0.7837], ["S", "4e", 0.2389, 0.5788, 0.1696], ["S", "4e", 0.286, 0.5947, 0.66], ["S", "4e", 0.3788, 0.0693, 0.8726], ["S", "4e", 0.4021, 0.2494, 0.0137], ["S", "4e", 0.4211, 0.092, 0.3771], ["S", "4e", 0.4795, 0.2376, 0.1927]]}}, "measured": ["The calculation began from the structure of COD 4344998 (Fan et al., Inorganic Chemistry, 2017, doi:10.1021/acs.inorgchem.6b02667)."], "notes_on_the_results": {"notes": ["Relaxed Ag₇PbP₃S₁₂: space group P2_1/c, 92 atoms in the primitive cell, 22.22 Å³ per atom, 4.68 g/cm³", "Neighbours: Ag1 and Ag3 have 4 S at 2.55 to 2.70 Å and 1 Ag at 2.93 to 2.94 Å [AgS₄, with angles of 94 to 122°]. Ag2 has 4 S (3 at 2.47 to 2.56 and 1 at 3.21 Å) and 1 Ag at 2.93 Å [AgS₄, with angles of 79 to 133°; 2 more S at 3.69 to 3.72 Å]. Ag4 has 4 S (3 at 2.51 to 2.55 and 1 at 3.25 Å) [AgS₄, with angles of 68 to 119°]. Ag5 has 4 S at 2.53 to 2.68 Å [AgS₄, with angles of 90 to 127°]. Ag6 has 3 S (1 at 2.48, 1 at 2.50 and 1 at 2.61 Å) [AgS₃, flat, with angles of 105, 106 and 148°]. Ag7 has 5 S (3 at 2.52 to 2.58 and 2 at 3.09 to 3.26 Å) and 1 Ag at 2.94 Å [1 more S at 3.69 Å]. Pb has 6 S at 2.80 to 3.32 Å [3 more S at 3.65 to 3.72 Å]. P1, P2 and P3 have 4 S at 2.01 to 2.08 Å. S1 has 1 P at 2.04 Å, 2 Ag at 2.65 and 3.26 Å and 1 Pb at 2.86 Å. S2, S10 and S12 have 1 P at 2.01 to 2.03 Å and 2 Ag at 2.53 to 2.70 Å. S3 has 1 P at 2.03 Å, 2 Ag at 2.63 and 3.21 Å and 2 Pb at 3.28 and 3.32 Å. S4 and S9 have 1 P at 2.07 to 2.08 Å, 2 Ag at 2.48 to 2.56 Å and 1 Pb at 2.90 to 3.20 Å. S5, S7 and S11 have 1 P at 2.05 to 2.06 Å and 3 Ag at 2.51 to 2.68 Å. S6 has 1 P at 2.04 Å, 1 Ag at 2.63 Å and 1 Pb at 2.80 Å. S8 has 1 P at 2.05 Å and 4 Ag (2 at 2.47 to 2.56 and 2 at 3.09 to 3.25 Å). The shortest Ag–P distance is 3.39 Å and Pb–P 3.64 Å.", "DFT ends in this structure both from the starting structure and from a learned potential's guess. Those two relaxations were in r²SCAN, from whose result r²SCAN0 went on.", "Formation energy: −0.381 eV per atom, from fcc Ag (space group Fm-3m), fcc Pb (space group Fm-3m), black P (space group Cmce; measured enthalpies usually start from red P or else from white P, which lies higher) and orthorhombic S₈ (space group Fddd).", "Magnetism: no moments.", "r²SCAN had relaxed the crystal to 21.90 Å³ per atom.", "Band gap (r²SCAN0): 3.76 eV, indirect, from Γ to the zone-boundary point k = (0.5, 0, 0). The least direct gap is 3.81 eV, at Γ. Spin–orbit coupling, which is left out, may narrow this gap. In our tests on 186 insulators with lead, pooled over methods from PBE and r²SCAN to hybrids and G₀W₀, it took 0.3 eV off the gap in the median, and up to 1.4. On this structure r²SCAN's gap is 2.15 eV, and direct. Here k is in the reciprocal axes of the conventional cell. r²SCAN0 is meant for wide gaps. In our tests, those that it put under 5 eV were 0.8 eV too wide on average."]}, "run_times": {"this_calculation": ["The learned potential PET-MAD, first guess at the structure, which DFT may not use (92 atoms): 18 s on 4 vCPUs (Intel Xeon).", "r²SCAN single point, 5 runs (92 atoms): from 38 s (2 k-points) to 1.7 min (24 k-points) on 16 vCPUs, summing to 5.2 min.", "r²SCAN relaxation, 2 runs (92 atoms): 61 s (4 k-points, 6 steps) and 3.5 min (8 k-points, 8 steps) on 16 vCPUs (Intel Xeon).", "r²SCAN0 relaxation (92 atoms, 2 k-points, 10 steps): 6.7 min on 32 vCPUs (AMD EPYC).", "r²SCAN single point with band energies, 2 runs (92 atoms, 8 k-points): 48 s (bands at 5 k-points) and 3.3 min (bands at 38 k-points) on 16 vCPUs.", "r²SCAN0 single point with band energies (92 atoms, 4 k-points, bands at 2 k-points): 8.8 min on 32 vCPUs (AMD EPYC).", "Together these used 12 vCPU-hours."]}}